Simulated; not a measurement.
{"formula": "Ba2ZnGe2O7", "space_group": "P-42_1m", "property": "lattice thermal conductivity", "of": {"temperature_K": 600}, "method": {"name": "the phonons' Boltzmann equation with three-phonon, four-phonon and isotope scattering, and wave-like tunnelling between branches, on forces from r²SCAN", "program": "The DFT code, phono3py 4.13 and FourPhonon 1.3, with our own scripts for the force constants", "known_error": "In our test of r²SCAN near 300 K on 7 crystals with such strongly damped phonons, it was typically a factor of 1.4 from the measured value, and mostly too low."}, "notes": ["The crystal is taken as perfectly ordered, and any mixing of its elements on one kind of site, as in a solid solution, would usually lower the conductivity, and greatly if their masses differ widely.", "The conductivity is a mean over directions, for the perfect lattice as it is at 0 K, whether or not that survives to this temperature.", "The force constants were fitted to the forces in 58 randomly displaced supercells, with Born charges found by perturbation theory with r²SCAN.", "The strongest bonds set the cubic forces' share, which says little of a loosely held atom.", "The carriers' medians are weighted by the heat that each mode carries, and that of the free path needn't be the product of the other two. These medians follow whichever modes still carry the heat, so more scattering can raise them.", "Branches are counted from the lowest at each wavevector.", "The phonons' mesh has 225 wavevectors, and a listed mode's share of the heat is that of all its equivalent wavevectors together. The modes nearest Γ also stand for the longer waves that the mesh misses, so their shares, and those of the lowest frequencies, depend on the mesh. The four-phonon rates are sampled at random, so the lifetime and share of a mode that is scattered mostly that way can be far off.", "Tunnelling between branches is in the conductivity, and is left out of the shares of the heat and of the medians.", "The grains' walls are taken to scatter every phonon. The values by axis within one grain have the bulk crystal's tunnelling.", "An element's sites are numbered in the order in which the structure lists them.", "Wavevectors q are in the reciprocal axes of the conventional cell.", "The remaining notes are on the crystal's structure and ground state.", "The gap in r²SCAN is typically 20 to 30% too narrow, by our tests."], "caution": "Some of these results are doubtful; see the notes after them.", "structure": {"cell": {"a": 8.364, "c": 5.574}, "sites": [["Ba", "4e", 0.1652, 0.6652, 0.4924], ["Zn", "2a", 0, 0, 0], ["Ge", "4e", 0.3587, 0.8587, 0.0387], ["O", "2c", 0, 0.5, 0.8421], ["O", "4e", 0.3614, 0.8614, 0.7295], ["O", "8f", 0.0798, 0.183, 0.8134]], "relaxed_in": "r²SCAN", "starting_structure": "a calculated one from the Materials Project"}, "values": {"conductivity_W_per_m_K": 1.3, "conductivity_by_axis_W_per_m_K": {"a": 1.4, "b": 1.4, "c": 1.1}, "isotopically_pure_conductivity_W_per_m_K": 1.3, "conductivity_in_100_nm_grains_W_per_m_K": 1.1, "conductivity_by_axis_within_one_100_nm_grain_W_per_m_K": {"a": 1.2, "b": 1.2, "c": 0.98}, "frequency_below_which_heat_is_carried_in_100_nm_grains_cm-1": {"50%": 45, "90%": 355}, "percent_of_heat_by_the_lowest_three_branches_in_100_nm_grains": 64, "lattice_thermal_diffusivity_mm2_per_s": 0.55, "isochoric_heat_capacity_MJ_per_m3_K": 2.37, "heat_carriers": {"median_free_path_nm": 17, "median_speed_km_per_s": 2.3, "median_lifetime_ps": 5.8, "percent_of_heat_capacity_that_carries_half_the_heat": 0.39}, "frequency_below_which_heat_is_carried_cm-1": {"50%": 39, "90%": 316}, "percent_of_heat_by_frequency_cm-1": {"0 to 100": 79, "100 to 200": 8, "200 to 300": 2, "300 to 400": 4, "400 to 500": 1, "500 to 600": 0, "600 to 700": 0, "700 to 800": 5}, "percent_of_heat_by_branch": {"1": 25, "2": 29, "3": 18, "4": 3, "5": 1, "6": 1, "7 to 72": 24}, "modes_that_carry_the_most_heat": [{"branch": 2, "at": "q = (1/5, 0, 0)", "equivalent_wavevectors": 4, "frequency_cm-1": 23, "speed_km_per_s": 2.7, "lifetime_ps": 26, "percent_of_heat": 8.2}, {"branch": 1, "at": "q = (1/5, 0, 1/9)", "equivalent_wavevectors": 8, "frequency_cm-1": 26, "speed_km_per_s": 2.4, "lifetime_ps": 21, "percent_of_heat": 7.9}, {"branch": 3, "at": "q = (1/5, 0, 0)", "equivalent_wavevectors": 4, "frequency_cm-1": 39, "speed_km_per_s": 4.3, "lifetime_ps": 9.0, "percent_of_heat": 7.2}, {"branch": 2, "at": "q = (1/5, 0, 1/9)", "equivalent_wavevectors": 8, "frequency_cm-1": 29, "speed_km_per_s": 2.6, "lifetime_ps": 12, "percent_of_heat": 5.7}, {"branch": 3, "at": "q = (0, 0, 1/9)", "equivalent_wavevectors": 2, "frequency_cm-1": 33, "speed_km_per_s": 4.9, "lifetime_ps": 12, "percent_of_heat": 4.8}, {"branch": 1, "at": "q = (1/5, 1/5, 0)", "equivalent_wavevectors": 4, "frequency_cm-1": 28, "speed_km_per_s": 2.3, "lifetime_ps": 19, "percent_of_heat": 3.6}, {"branch": 2, "at": "q = (1/5, 1/5, 1/9)", "equivalent_wavevectors": 8, "frequency_cm-1": 34, "speed_km_per_s": 2.3, "lifetime_ps": 9.0, "percent_of_heat": 3.0}, {"branch": 3, "at": "q = (1/5, 1/5, 0)", "equivalent_wavevectors": 4, "frequency_cm-1": 55, "speed_km_per_s": 3.7, "lifetime_ps": 5.2, "percent_of_heat": 2.6}], "heat_capacity_weighted_anharmonic_linewidth_percent_of_frequency": 6.8, "cubic_forces_at_classical_thermal_displacements_percent_of_harmonic": 23, "four_phonon_percent_of_heat_carrying_phonons_scattering": 22, "tunnelling_percent_of_conductivity": 34}, "ground_state": {"method": "r²SCAN", "program": "dft", "energy_above_hull_meV_per_atom": 0, "magnetic_order": "none"}, "notes_on_the_results": {"notes": ["The conductivity would be 22% higher without four-phonon scattering, and unchanged in the relaxation-time approximation.", "Our own correction for the longest sound waves, which phono3py's mesh samples poorly, gives 13% of the conductivity.", "Tunnelling isn't calculated again for the mean values without four-phonon scattering, with one isotope of each element and in grains, but is held at 0.44 W/(m K).", "By the fitted force constants, the lowest optical mode at Γ is 55 cm⁻¹, moving the atoms mostly perpendicular to c, with 94% of its kinetic energy on Ba; and the lowest mode of the waves that double the cell, at X, is 48 cm⁻¹, moving the atoms mostly along c, with 52% of its kinetic energy on Ba, 19% on O (11% on O3) and 19% on Ge.", "At 600 K its phonons are strongly damped. Heat then also shifts their frequencies, which is left out, and can change the value by a third or more.", "A separate calculation of its harmonic spectrum, by frozen waves, found no imaginary mode at its own wavevectors."]}, "run_times": {"this_property": ["Drawing of randomly displaced supercells: 3 s on 4 vCPUs (AMD EPYC).", "r²SCAN single point, 62 runs: from 8 s (72 atoms, 3 k-points) to 53 s (120 atoms, 2×2×2 k-mesh) on 16 vCPUs, summing to 19 min.", "r²SCAN DFPT permittivity and Born charges with their ground state (24 atoms, 24 k-points, further k-points of its own for the field's response): 23 s on 16 vCPUs (AMD EPYC).", "phono3py and FourPhonon, phonon Boltzmann transport with three-phonon scattering and randomly sampled four-phonon processes, after a fit of force constants to given forces (24 atoms, 225 three-phonon q-points): 3.6 min on 16 vCPUs (AMD EPYC).", "Together these used 6.0 vCPU-hours."]}}